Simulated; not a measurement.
{"property": "hyperfine couplings of a paramagnetic defect, as ESR and ENDOR would see them", "host": "β-Si₃N₄", "formula": "Si3N4", "defect": "an interstitial Ag", "symbol": "Ag_i", "charge": 0, "spin_S": "1/2", "method": "Every coupling is calculated by DFT, and not measured, in the plane-wave PAW program VASP 6.6.1 (a patched build), with the tensors as in Szász, Hornos, Marsman and Gali (Phys. Rev. B 88, 075202). Each is under its method's name: the screened hybrid HSE06; DD-PBE0, an unscreened hybrid with a share of 1/ε∞ = 0.248 of exact exchange (with ε∞ from r²SCAN in our DFT code); the meta-GGA r²SCAN; or the GGA PBEsol. With less exact exchange a trapped carrier tends to spread further. The cell has 168 sites, on r²SCAN's lattice from our DFT code, with the Γ point alone, a cutoff of 400 eV and the PAW files Ag_sv_GW, N and Si_GW. The starting structure and the spin came from an earlier search over sites, shapes and spins, in r²SCAN and HSE06 in our DFT code. HSE06 relaxed it at that spin, aiming at forces under 0.05 eV/Å. Each method was then made self-consistent at that one structure and spin, from HSE06's orbitals. The contact term includes VASP's perturbative term for the core's polarisation at Ag and N, which VASP finds with a GGA's potential in every method. It leaves out the frozen core's polarisation at Si. The calculation is scalar-relativistic, with no spin–orbit coupling, and so has no g shift and no orbital term. It has no vibrations either. Nuclear spins, moments and abundances are from EasySpin's table, after Stone (IAEA INDC(NDS)-0658 and 0650).", "lab_check": "For transition-metal guests' own nuclei, the method missed its check against 28 measured couplings: HSE06's median error in a coupling's size was 39%, with 8 within 30%. DD-PBE0's was 39%, r²SCAN's 51% and PBEsol's 48%. Even the 16 d³ and d⁵ ions of V to Fe, which have little orbital moment, were all too small in size in HSE06, by 30 to 57%. The 5 d⁷ and d⁸ ions of Co, Ni and Cu, whose orbital term is left out, were all too large, by 15 to 216%. For nuclei other than transition-metal guests' own, the method passed its check against 73 measured couplings of 45 centres: HSE06's median error in a coupling's size was 7%, with 65 within 30%. DD-PBE0's was 7%, r²SCAN's 10% and PBEsol's 19%. HSE06's median error in 16 measured quadrupole couplings' sizes was 8%, and 58 of 71 centres had the point group of their source's model. Signs weren't checked, and many of the measured values were read from abstracts or from others' tables. Another 8 measured centres have no finished calculation.", "known_error": "In tests in HSE06 on a few centres, the largest coupling of the atom with the most spin changed by up to 7% in a cell twice as large (5 centres, in SiC, AlN, Si₃N₄ and HfO₂), by up to 3% with a higher cutoff and finer grids (9 centres), and by under 1% when relaxed further (10). In the first two of those tests, weaker couplings changed by up to 11% and 6%. All of those were at the Γ point. For five more centres in smaller cells of InGaZnO₄, In₂O₃ and ZnO, three of them at a mean-value point, the higher cutoff and finer grids changed none by over 4%. In narrower gaps the spin reaches further, and the errors are larger: for Se⁺ in Si, in PBEsol, 512 sites on a mesh changed the nearest Si's coupling by about 20%, and a weaker one by over a factor of two. Each PAW file was tested on a few small radicals or free ions, against all-electron X2C in PySCF in the same functional, with the coupling's operator by our own code. Each isotope below has VASP's error in a for the worst test with s-like spin, and for the worst with pure p or d spin, whose a comes from polarisation alone, where there was such a test. Those errors are percentages of the all-electron HSE06 value, and a positive one lies on the side away from zero. With p or d spin, much of r²SCAN's and PBEsol's difference from HSE06 in a is this error in the core's treatment, so b and the atoms' spins compare the functionals more fairly. The field gradients weren't tested in that way. Quadrupole couplings of B, Zn, Ga, Ge and In may be somewhat off. Searching 47 defects again, with three times the random moves, found a state that was over 0.1 eV lower at 5 of their 154 stable charges (3%), all in oxides.", "definitions": "Couplings are for H = S·A·I, with the state's whole spin S, and include the sign of the isotope's magnetic moment. The isotropic part a is the contact term. The axial part b is half of the dipolar principal value of largest size, so an axial tensor has a + 2b along its axis and a − b across it. At g = 2, 28.0 MHz splits a line by 1 mT. Vzz is the electric field gradient's principal value of largest size, and η is |Vxx − Vyy|/|Vzz|. In the methods other than HSE06, b and Vzz are from the principal values whose axes lie nearest to HSE06's. An atom's spin is the net spin, in electrons, of all the space that is nearer to it than to any other atom, so a vacancy's is shared among its neighbours. The parts by angular momentum are those within its PAW sphere, which misses much of a diffuse orbital and can take in some of a neighbour's. Places are in Å from the defect's middle. They and the axes are in the Cartesian frame of the primitive cell below. A small v is a vacancy.", "notes": ["Spin lies in the d shell of Ag. Except in high-spin d⁵ and octahedral d³, the missing orbital term can change its couplings by up to a factor of three, or even their sign.", "A list of an atom's neighbours stops at twelve, so more can lie within its range of lengths."], "structure_in_HSE06": {"in_words": "One Ag lies between the sites, with 9 N at 2.53 to 2.86 Å and 3 Si at 2.71 Å.", "atoms_as_element_x_y_z_spin": ["Ag 0.00 0.00 0.00 0.43"]}, "spin_on_all_atoms_by_element": {"HSE06": {"Ag": 0.43, "N": 0.46, "Si": 0.11}, "DD-PBE0": {"Ag": 0.43, "N": 0.46, "Si": 0.11}, "r²SCAN": {"Ag": 0.41, "N": 0.47, "Si": 0.11}, "PBEsol": {"Ag": 0.39, "N": 0.48, "Si": 0.13}}, "isotopes": {"¹⁰⁷Ag": {"I": "1/2", "γ/2π_MHz/T": -1.731, "natural_abundance_percent": 51.839, "tests_on_radicals": {"with pure d spin": {"all_electron_a_in_HSE06_MHz": 108, "VASP's_error_percent": {"HSE06": 2}}, "with s-like spin": {"all_electron_a_in_HSE06_MHz": -1759, "VASP's_error_percent": {"HSE06": 1, "r²SCAN": 1, "PBEsol": 0}}, "VASP's_error_in_b_in_HSE06_percent": 1}}, "¹⁴N": {"I": "1", "γ/2π_MHz/T": 3.078, "Q_barn": 0.02044, "natural_abundance_percent": 99.632, "tests_on_radicals": {"with s-like spin": {"all_electron_a_in_HSE06_MHz": 127, "VASP's_error_percent": {"HSE06": 2, "r²SCAN": 13, "PBEsol": 5}}, "with pure p spin": {"all_electron_a_in_HSE06_MHz": 26.2, "VASP's_error_percent": {"HSE06": 6, "r²SCAN": 67, "PBEsol": 22}}, "VASP's_error_in_b_in_HSE06_percent": 3}}, "²⁹Si": {"I": "1/2", "γ/2π_MHz/T": -8.465, "natural_abundance_percent": 4.6832, "tests_on_radicals": {"with s-like spin": {"all_electron_a_in_HSE06_MHz": -416, "VASP's_error_percent": {"HSE06": 1, "r²SCAN": -5, "PBEsol": 2}}, "with pure p spin": {"all_electron_a_in_HSE06_MHz": -145, "VASP's_error_percent": {"HSE06": 3, "r²SCAN": -15, "PBEsol": 8}}, "VASP's_error_in_b_in_HSE06_percent": -1}}}, "about_the_shells": "No symmetry was imposed on the runs. The approximate point group has those of the crystal's operations that keep the nearby atoms within 0.07 Å (0.2 Å in a flexible network, if its bonds match), and the main spins and their couplings within 15%, in HSE06 or on a mesh if one was run. Spins and tensors are averaged over it, since the supercell and its k-point often have less symmetry than the defect. Where they split like nuclei by more than that, the group found is too low. A shell is the nuclei of one element that lie about as far from the defect's middle and whose principal values match within about 5% of the largest, by symmetry or by chance. Its values are their mean, and its place, neighbours and axis are those of one of them. Only the defect's own atoms, those with the most spin and the most strongly coupled are given, and none that lies nearly as close to the defect's image in the next cell. The values are for one frozen structure, whose spin can be gathered on fewer atoms than ESR finds. A real centre that hops or tunnels between like distortions shows their average, and one on another of the host's sites may differ.", "approximate_point_group": "C3h", "shells": [{"nucleus": "¹⁰⁷Ag", "count": 1, "role": "the defect's own and the one with the most spin in HSE06", "place_Å": "0.00 0.00 0.00", "neighbours": "9 N at 2.53 to 2.86 Å and 3 Si at 2.71 Å", "spin_on_each_atom": {"HSE06": 0.426, "DD-PBE0": 0.426, "r²SCAN": 0.414, "PBEsol": 0.389}, "spin_in_its_sphere_in_HSE06": {"s": 0.162, "p": 0.002, "d": -0.032, "f": 0.001}, "isotropic_a_MHz": {"HSE06": -1738, "DD-PBE0": -1736, "r²SCAN": -1743, "PBEsol": -1565}, "core's_part_of_a_in_HSE06_MHz": -11.5, "axial_b_MHz": {"HSE06": -1.54, "DD-PBE0": -1.61, "r²SCAN": -1.84, "PBEsol": -0.74}, "principal_values_in_HSE06_MHz": [-1741, -1737, -1737]}, {"nucleus": "¹⁴N", "count": 3, "place_Å": "-2.52 0.20 0.00", "from_the_nearest_atom_with_the_most_spin_Å": 2.53, "neighbours": "3 Si at 1.75 to 1.77 Å and 1 Ag at 2.53 Å", "spin_on_each_atom": {"HSE06": 0.062, "DD-PBE0": 0.062, "r²SCAN": 0.062, "PBEsol": 0.062}, "spin_in_its_sphere_in_HSE06": {"s": 0.005, "p": 0.035}, "isotropic_a_MHz": {"HSE06": 14.0, "DD-PBE0": 14.0, "r²SCAN": 15.5, "PBEsol": 11.7}, "core's_part_of_a_in_HSE06_MHz": -2.75, "axial_b_MHz": {"HSE06": 2.97, "DD-PBE0": 2.99, "r²SCAN": 3.05, "PBEsol": 2.93}, "principal_values_in_HSE06_MHz": [19.9, 11.1, 10.9], "axis_of_b_in_HSE06": "1.00 -0.07 0.00", "quadrupole_coupling_eQVzz/h_MHz": {"HSE06": -2.08, "DD-PBE0": -2.09, "r²SCAN": -2.06, "PBEsol": -1.84}, "η_in_HSE06": 0.01}, {"nucleus": "¹⁴N", "count": 6, "place_Å": "2.46 -0.19 1.45", "from_the_nearest_atom_with_the_most_spin_Å": 2.86, "neighbours": "3 Si at 1.74 to 1.75 Å", "spin_on_each_atom": {"HSE06": 0.033, "DD-PBE0": 0.034, "r²SCAN": 0.034, "PBEsol": 0.033}, "spin_in_its_sphere_in_HSE06": {"s": 0.003, "p": 0.013}, "isotropic_a_MHz": {"HSE06": 8.33, "DD-PBE0": 8.32, "r²SCAN": 9.58, "PBEsol": 7.63}, "core's_part_of_a_in_HSE06_MHz": -0.96, "axial_b_MHz": {"HSE06": 1.22, "DD-PBE0": 1.23, "r²SCAN": 1.3, "PBEsol": 1.18}, "principal_values_in_HSE06_MHz": [10.8, 7.17, 7.05], "axis_of_b_in_HSE06": "0.95 0.04 0.29", "quadrupole_coupling_eQVzz/h_MHz": {"HSE06": -2.32, "DD-PBE0": -2.32, "r²SCAN": -2.27, "PBEsol": -2.12}, "η_in_HSE06": 0.04}, {"nucleus": "²⁹Si", "count": 3, "place_Å": "2.45 -1.16 0.00", "from_the_nearest_atom_with_the_most_spin_Å": 2.71, "neighbours": "4 N at 1.72 to 1.77 Å", "spin_on_each_atom": {"HSE06": 0.016, "DD-PBE0": 0.016, "r²SCAN": 0.016, "PBEsol": 0.016}, "spin_in_its_sphere_in_HSE06": {"p": 0.001, "d": 0.003}, "isotropic_a_MHz": {"HSE06": 3.87, "DD-PBE0": 3.85, "r²SCAN": 5.42, "PBEsol": 2.44}, "axial_b_MHz": {"HSE06": -1.01, "DD-PBE0": -1.0, "r²SCAN": -1.1, "PBEsol": -1.04}, "principal_values_in_HSE06_MHz": [5.07, 4.7, 1.85], "axis_of_b_in_HSE06": "-0.45 0.89 0.00"}, {"nucleus": "²⁹Si", "count": 6, "place_Å": "1.59 5.07 2.90", "from_the_nearest_atom_with_the_most_spin_Å": 6.05, "neighbours": "4 N at 1.73 to 1.74 Å", "spin_on_each_atom": {"HSE06": 0.001, "DD-PBE0": 0.001, "r²SCAN": 0.001, "PBEsol": 0.001}, "isotropic_a_MHz": {"HSE06": -2.15, "DD-PBE0": -2.08, "r²SCAN": -2.7, "PBEsol": -3.3}, "axial_b_MHz": {"HSE06": -0.05, "DD-PBE0": -0.05, "r²SCAN": -0.04, "PBEsol": -0.05}, "principal_values_in_HSE06_MHz": [-2.25, -2.12, -2.09]}, {"nucleus": "¹⁴N", "count": 6, "place_Å": "2.79 -4.42 1.45", "from_the_nearest_atom_with_the_most_spin_Å": 5.42, "neighbours": "3 Si at 1.73 to 1.74 Å", "spin_on_each_atom": {"HSE06": 0.003, "DD-PBE0": 0.003, "r²SCAN": 0.003, "PBEsol": 0.004}, "spin_in_its_sphere_in_HSE06": {"p": 0.001}, "isotropic_a_MHz": {"HSE06": 1.64, "DD-PBE0": 1.61, "r²SCAN": 1.94, "PBEsol": 2.29}, "core's_part_of_a_in_HSE06_MHz": -0.03, "axial_b_MHz": {"HSE06": 0.1, "DD-PBE0": 0.1, "r²SCAN": 0.1, "PBEsol": 0.1}, "principal_values_in_HSE06_MHz": [1.83, 1.55, 1.53], "axis_of_b_in_HSE06": "-0.58 0.72 -0.37", "quadrupole_coupling_eQVzz/h_MHz": {"HSE06": -2.38, "DD-PBE0": -2.38, "r²SCAN": -2.31, "PBEsol": -2.21}, "η_in_HSE06": 0.09}, {"nucleus": "¹⁴N", "count": 3, "place_Å": "-2.79 4.42 0.00", "from_the_nearest_atom_with_the_most_spin_Å": 5.23, "neighbours": "3 Si at 1.73 to 1.74 Å", "spin_on_each_atom": {"HSE06": 0.002, "DD-PBE0": 0.002, "r²SCAN": 0.002, "PBEsol": 0.002}, "spin_in_its_sphere_in_HSE06": {"p": 0.001}, "isotropic_a_MHz": {"HSE06": 1.17, "DD-PBE0": 1.16, "r²SCAN": 1.36, "PBEsol": 1.61}, "core's_part_of_a_in_HSE06_MHz": -0.01, "axial_b_MHz": {"HSE06": 0.08, "DD-PBE0": 0.08, "r²SCAN": 0.08, "PBEsol": 0.08}, "principal_values_in_HSE06_MHz": [1.33, 1.11, 1.08], "axis_of_b_in_HSE06": "-0.68 0.74 0.00", "quadrupole_coupling_eQVzz/h_MHz": {"HSE06": -2.37, "DD-PBE0": -2.38, "r²SCAN": -2.31, "PBEsol": -2.21}, "η_in_HSE06": 0.1}, {"nucleus": "¹⁴N", "count": 6, "place_Å": "-2.79 4.42 -2.91", "from_the_nearest_atom_with_the_most_spin_Å": 5.98, "neighbours": "3 Si at 1.73 to 1.74 Å", "spin_on_each_atom": {"HSE06": 0.002, "DD-PBE0": 0.002, "r²SCAN": 0.002, "PBEsol": 0.003}, "spin_in_its_sphere_in_HSE06": {"p": 0.001}, "isotropic_a_MHz": {"HSE06": 1.17, "DD-PBE0": 1.14, "r²SCAN": 1.41, "PBEsol": 1.56}, "core's_part_of_a_in_HSE06_MHz": -0.02, "axial_b_MHz": {"HSE06": 0.07, "DD-PBE0": 0.07, "r²SCAN": 0.08, "PBEsol": 0.07}, "principal_values_in_HSE06_MHz": [1.31, 1.1, 1.09], "axis_of_b_in_HSE06": "-0.39 0.75 -0.53", "quadrupole_coupling_eQVzz/h_MHz": {"HSE06": -2.36, "DD-PBE0": -2.37, "r²SCAN": -2.3, "PBEsol": -2.2}, "η_in_HSE06": 0.08}], "agreement_between_methods": {"about": "Each is against HSE06. The overlap is 1 − Σ|s − s′|/Σ(|s| + |s′|) over all atoms, and is 1 where their spins are the same. The counts and the mean are over the shells above that have a principal value of 5 MHz or more in HSE06, and the mean is of the changes' sizes, in the principal value whose axis lies nearest to that of HSE06's largest. DD-PBE0 has nearly HSE06's share of exact exchange in this host, so their agreement is little test.", "DD-PBE0": {"overlap_of_the_atoms'_spins": 1.0, "shells_with_the_same_sign_of_a": "4 of 4", "same_strongest_shell": true, "mean_change_in_the_largest_principal_value_percent": 0}, "r²SCAN": {"overlap_of_the_atoms'_spins": 0.98, "shells_with_the_same_sign_of_a": "4 of 4", "same_strongest_shell": true, "mean_change_in_the_largest_principal_value_percent": 13}, "PBEsol": {"overlap_of_the_atoms'_spins": 0.96, "shells_with_the_same_sign_of_a": "4 of 4", "same_strongest_shell": true, "mean_change_in_the_largest_principal_value_percent": 14}}, "host_crystal": {"space_group": "P6_3/m", "primitive_cell_Å": ["0.0000 0.0000 -2.9061", "3.8027 -6.5865 0.0000", "-7.6055 0.0000 0.0000"], "supercell_matrix": [[0, 2, 1], [0, 1, -1], [-4, -1, 0]], "nearest_image_Å": 13.2}, "run_times": ["a rough start in PBEsol or PBEsol+U, an HSE06 relaxation, and the couplings in HSE06 and then in the three other methods, in VASP (169 atoms): 3,409 s on 16 vCPUs (AMD EPYC)."]}